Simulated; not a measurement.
{"formula": "CoRh4Al5", "space_group": "P4/mmm", "property": "electric field gradients and quadrupole couplings", "method": {"name": "r²SCAN", "program": "dft", "known_error": "In our tests on 74 crystals, none a known magnet or with a U, 83 quadrupole couplings lay typically 10% from the measured ones, but small ones can be far off, and in four salts with nearly degenerate d orbitals Fe's Mössbauer splittings were mostly 1.6 to 3 times too large."}, "notes": ["The gradients are for atoms at rest. Vzz is the tensor's principal value of largest size. A coupling is the size of eQVzz/h, for the isotope's tabulated quadrupole moment Q (Stone, IAEA, INDC(NDS)-0833, 2021). A site's number counts its element's sites in the structure's order.", "The gradients are those of the magnetic state, whose order, uneven filling of the orbitals or slight distortion can give a site a gradient or an asymmetry that the structure's symmetry forbids. Where it makes a site's atoms differ, the largest is given. An NQR line leaves out the hyperfine field of that order, which would split it.", "The remaining notes are on the crystal's structure and ground state.", "r²SCAN puts the magnetic metals Cr, Fe and Co too low in energy beside many of their compounds, so one that has been made can seem unstable, most of all where that element is among its competing phases.", "r²SCAN can give a metal moments that are too large, or that the real one lacks, and can choose the wrong order."], "caution": "Some of these results are doubtful; see the notes after them.", "structure": {"cell": {"a": 2.959, "c": 14.687}, "sites": [["Co", "1a", 0, 0, 0], ["Rh", "2g", 0, 0, 0.1951], ["Rh", "2g", 0, 0, 0.3984], ["Al", "1d", 0.5, 0.5, 0.5], ["Al", "2h", 0.5, 0.5, 0.0915], ["Al", "2h", 0.5, 0.5, 0.2956]], "relaxed_in": "r²SCAN", "starting_structure": "a calculated one from the Alexandria database"}, "values": {"sites": {"Co": {"Vzz_1e21_V_per_m2": -0.64, "asymmetry": 0.0, "isotope": "59Co", "quadrupole_coupling_size_MHz": 6.53, "highest_NQR_line_MHz": 1.4}, "Rh1": {"Vzz_1e21_V_per_m2": 0.51, "asymmetry": 0.0}, "Rh2": {"Vzz_1e21_V_per_m2": 0.39, "asymmetry": 0.0}, "Al1": {"Vzz_1e21_V_per_m2": 0.05, "asymmetry": 0.0, "Vzz_axis": "along c", "isotope": "27Al", "quadrupole_coupling_size_MHz": 0.192, "highest_NQR_line_MHz": 0.058}, "Al2": {"Vzz_1e21_V_per_m2": -0.12, "asymmetry": 0.0, "Vzz_axis": "along c (towards a neighbouring Al)", "isotope": "27Al", "quadrupole_coupling_size_MHz": 0.441, "highest_NQR_line_MHz": 0.132}, "Al3": {"Vzz_1e21_V_per_m2": 0.05, "asymmetry": 0.0, "Vzz_axis": "along c", "isotope": "27Al", "quadrupole_coupling_size_MHz": 0.184, "highest_NQR_line_MHz": 0.055}}}, "ground_state": {"method": "r²SCAN", "program": "dft", "energy_above_hull_meV_per_atom": 2, "magnetic_order": "ferromagnetic", "kind_of_order_is_decided_in_this_method": false}, "notes_on_the_results": {"notes": ["At Al3, a coarser mesh of k-points changes the gradient by 10%.", "By Löwdin's projections, Al1's p orbital along the axis of Vzz holds 0.72 electrons, and the two across it 0.72 each on average; Al2's p orbital along the axis of Vzz holds 0.77 electrons, and the two across it 0.77 each on average; Al3's p orbital along the axis of Vzz holds 0.72 electrons, and the two across it 0.72 each on average. These counts move charge from anions to cations, so they compare only between sites with like neighbours, and to about 0.03 electron. In our tests an imbalance of under 0.2 electron followed the gradient poorly.", "At Co, Rh1 and Rh2, a coarser mesh of k-points may change the gradient by up to a quarter, or by 0.04 × 10²¹ V/m² where it is small.", "The remaining notes are on the crystal's structure and ground state.", "The magnetic order is undecided, since the lowest states are too close to rank with confidence."]}, "run_times": {"this_property": ["r²SCAN single point with electric field gradients, 2 runs (10 atoms, spin-polarised): 36 s (1,350 k-points) and 83 s (3,136 k-points) on 16 vCPUs (AMD EPYC).", "r²SCAN single point (10 atoms, 968 k-points, spin-polarised): 45 s on 16 vCPUs (AMD EPYC).", "Together these used 44 vCPU-minutes."]}}